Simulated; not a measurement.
{"formula": "K3Cr2P3S12", "space_group": "P2_1/c", "property": "a calculation that gave no result", "of": "each d shell's own U and V, and the gap and moments with them", "method": {"name": "linear response for U and V, starting from the crystal as relaxed in r²SCAN+rVV10", "program": "dft", "settings": {"element": "Cr"}, "in_general": "U, the repulsion within a d shell, and V, that with the ligands' p shells, come from their occupations' response to shifted levels, self-consistently in PBEsol, on the ground state's structure and magnetic order. A U belongs to its functional and orbitals, here the 2+ ions'. Gaps missed measured ones by 0.7 eV on average. A 3d oxide's valence top can be falsely O p, as in LiCoO₂. The DFT code calculates the states, their responses and each U and V. Our own scripts take means, gaps and orbitals' shares from its outputs, and the middle of any V that it gives only as a range."}, "notes": ["Its times may leave out other runs that it had begun."], "structure": {"cell": {"a": 9.711, "b": 11.987, "c": 19.288, "beta": 113.69}, "sites": [["K", "4e", 0.1938, 0.1324, 0.1998], ["K", "4e", 0.2786, 0.0723, 0.5455], ["K", "4e", 0.2996, 0.0742, 0.8813], ["Cr", "4e", 0.2394, 0.7249, 0.7911], ["Cr", "4e", 0.2261, 0.7169, 0.6028], ["P", "4e", 0.0268, 0.1801, 0.3522], ["P", "4e", 0.2471, 0.7444, 0.4491], ["P", "4e", 0.4867, 0.6216, 0.7468], ["S", "4e", 0.0621, 0.6553, 0.6667], ["S", "4e", 0.0571, 0.6262, 0.0719], ["S", "4e", 0.0845, 0.6117, 0.2527], ["S", "4e", 0.1156, 0.6492, 0.8669], ["S", "4e", 0.1202, 0.6299, 0.477], ["S", "4e", 0.2476, 0.1714, 0.3877], ["S", "4e", 0.2915, 0.1142, 0.7114], ["S", "4e", 0.3918, 0.6797, 0.4061], ["S", "4e", 0.3827, 0.553, 0.6405], ["S", "4e", 0.3741, 0.684, 0.0507], ["S", "4e", 0.3973, 0.7147, 0.2272], ["S", "4e", 0.3935, 0.5593, 0.8171]], "relaxed_in": "r²SCAN+rVV10", "starting_structure": "a measured one from the Crystallography Open Database"}, "notes_on_the_results": {"notes": ["The calculation needed more memory than a run is given here."]}, "run_times": {"this_calculation": ["PBEsol+U+V self-consistent Hubbard parameters by DFPT with ground states and bands, out of memory (80 atoms, 2 k-points, 2-point q-mesh, spin-polarised): 88 min on 60 vCPUs (AMD EPYC)."]}}